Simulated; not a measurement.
{"formula": "C10H11ClN3O4P", "space_group": "P-1", "property": "effective masses", "method": {"name": "r²SCAN+rVV10 without spin–orbit coupling or phonons, as the bare bands' conductivity masses, averaged over each edge's carriers at 300 K", "program": "The DFT code and BoltzTraP2 26.3.1"}, "notes": ["A carrier's mass is the harmonic mean over directions.", "The distance to the next band is the least at one k-point, among the states within 0.1 eV of the edge.", "A density-of-states mass gives the effective density of states at 300 K, and can lie under the conductivity mass where a band isn't parabolic.", "Values are capped at 50 mₑ. A heavier mass is only rough, and the interpolation's noise can make it far too light.", "Coordinates of k are in the reciprocal axes of the conventional cell.", "The remaining notes are on the crystal's structure and ground state.", "In a crystal of molecules, the gap in r²SCAN+rVV10 was typically 35 to 45% narrower than by G₀W₀ in our tests."], "structure": {"cell": {"a": 5.58, "b": 8.869, "c": 13.491, "alpha": 107.01, "beta": 93.35, "gamma": 96.72}, "sites": [["C", "2i", 0.0116, 0.2458, 0.2618], ["C", "2i", 0.0167, 0.9783, 0.2718], ["C", "2i", 0.0969, 0.9159, 0.7676], ["C", "2i", 0.1284, 0.3244, 0.6047], ["C", "2i", 0.2277, 0.0255, 0.3385], ["C", "2i", 0.2244, 0.2951, 0.3298], ["C", "2i", 0.322, 0.4185, 0.0903], ["C", "2i", 0.3272, 0.1853, 0.3668], ["C", "2i", 0.3285, 0.9696, 0.835], ["C", "2i", 0.4218, 0.1373, 0.8669], ["H", "2i", 0.0611, 0.1458, 0.7507], ["H", "2i", 0.0738, 0.2122, 0.5436], ["H", "2i", 0.1747, 0.4201, 0.5706], ["H", "2i", 0.2067, 0.4436, 0.0307], ["H", "2i", 0.2574, 0.6998, 0.8208], ["H", "2i", 0.2775, 0.295, 0.0891], ["H", "2i", 0.2839, 0.3148, 0.6545], ["H", "2i", 0.3117, 0.9413, 0.3681], ["H", "2i", 0.3074, 0.4183, 0.3541], ["H", "2i", 0.3365, 0.2351, 0.8549], ["H", "2i", 0.5123, 0.4446, 0.08], ["P", "2i", 0.0235, 0.5308, 0.2207], ["O", "2i", 0.0786, 0.6444, 0.3364], ["O", "2i", 0.1384, 0.4139, 0.8473], ["O", "2i", 0.2922, 0.524, 0.193], ["O", "2i", 0.4455, 0.8747, 0.8624], ["N", "2i", 0.0957, 0.647, 0.7766], ["N", "2i", 0.176, 0.8021, 0.0397], ["N", "2i", 0.3627, 0.825, 0.0819], ["Cl", "2i", 0.4148, 0.7492, 0.5453]], "relaxed_in": "r²SCAN+rVV10", "starting_structure": "a measured one from the Crystallography Open Database"}, "values": {"electron_mass_mₑ": 5.7, "electron_masses_by_direction_mₑ": {"at 2° from a": 2.0, "at 6° from the normal to the ab plane": "over 50", "at 9° from b": "over 50"}, "electron_density_of_states_mass_mₑ": 7.4, "effective_density_of_conduction_states_at_300_K_per_cm3": 5.1e+20, "conduction_bottom_at": "zone-boundary point k = (0.5, 0, −0.5)", "distance_to_the_next_conduction_band_eV": 0.0, "hole_mass_mₑ": 17, "hole_masses_by_direction_mₑ": {"at 3° from a": 6.8, "at 4° from b": 42, "normal to the ab plane": "over 50"}, "hole_density_of_states_mass_mₑ": 10, "effective_density_of_valence_states_at_300_K_per_cm3": 8e+20, "valence_top_at": "zone-boundary point k = (0, 0, 0.5)", "distance_to_the_next_valence_band_eV": 0.06}, "ground_state": {"method": "r²SCAN+rVV10", "program": "dft", "energy_above_hull_meV_per_atom": 351, "magnetic_order": "none"}, "notes_on_the_results": {"notes": ["Electrons, whose edge lies at the zone-boundary point k = (0.5, 0, −0.5): 2.00 mₑ at 2° from a, 57 at 6° from the normal to the ab plane and 170 at 9° from b, with a harmonic mean of 5.74. Their density-of-states mass, with all bands and valleys, is 7.42 mₑ. At the edge's own wavevector, the next band lies 0.04 eV higher. Among the states within 0.1 eV of the edge, that vertical distance falls to zero.", "Holes, whose edge lies at the zone-boundary point k = (0, 0, 0.5): 6.76 mₑ at 3° from a, 41.7 at 4° from b and 300 normal to the ab plane, with a harmonic mean of 17.1. Their density-of-states mass, with all bands and valleys, is 10.0 mₑ. At the edge's own wavevector, the next band lies 0.07 eV lower. Among the states within 0.1 eV of the edge, that vertical distance falls to about 0.06 eV.", "The remaining notes are on the crystal's structure and ground state.", "Its volume ends 8% smaller than in the measured structure from which it began. The calculation leaves out thermal and zero-point expansion."], "on_the_method": {"known_error": "We have no test on crystals of molecules or on bands as narrow as its electrons' and holes', whose masses depend strongly on the functional, and whose real carriers often hop as small polarons."}}, "run_times": {"this_property": ["r²SCAN+rVV10 single point with band energies, 5 runs (60 atoms, 24 k-points): from 13 s (bands at 7 k-points) to 95 s (bands at 320 k-points) on 16 vCPUs (Intel Xeon), summing to 4.5 min.", "BoltzTraP2, band interpolation and Boltzmann transport (60 atoms, 8 bands, 202 irreducible k-points): 7 s on 4 vCPUs (AMD EPYC).", "Together these used 72 vCPU-minutes."]}}